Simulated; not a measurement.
{"formula": "Rb3Pd2F7", "space_group": "I4/mmm", "property": "band gap", "method": {"name": "HSE06, without phonons or spin–orbit coupling", "program": "dft", "known_error": "In our one test on a magnet of a 4d or 5d metal HSE06's gap was about 2 eV wider than the measured one, and in 44 magnetic insulators of 3d metals it missed by 0.7 eV on average."}, "notes": ["Whether the gap is direct is judged in the zone of the magnetic cell, which is twice as large as the crystal's primitive cell and folds its bands.", "Excitations within a partly filled d shell can absorb light far below this gap.", "The remaining notes are on the crystal's structure and ground state.", "r²SCAN can choose the wrong magnetic order, or give one to a crystal that really has none."], "values": {"band_gap_eV": 3.79, "gap_type": "indirect", "least_direct_gap_eV": 3.96}, "structure": {"cell": {"a": 4.303, "c": 22.366}, "sites": [["Rb", "2a", 0, 0, 0], ["Rb", "4e", 0, 0, 0.1837], ["Pd", "4e", 0, 0, 0.4035], ["F", "2b", 0, 0, 0.5], ["F", "4e", 0, 0, 0.3072], ["F", "8g", 0, 0.5, 0.0951]], "relaxed_in": "r²SCAN", "starting_structure": "a calculated one from the Alexandria database"}, "ground_state": {"method": "r²SCAN", "program": "dft", "energy_above_hull_meV_per_atom": 7, "band_gap_eV": 2.05, "magnetic_order": "antiferromagnetic"}, "run_times": {"this_property": ["HSE06 single point with band energies (24 atoms, 36 k-points, bands at 7 k-points, spin-polarised): 56 s on 16 vCPUs (AMD EPYC)."]}}